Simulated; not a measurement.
{"formula": "C20H28NiS6", "space_group": "P-1", "property": "effective masses", "method": {"name": "r²SCAN+rVV10 without spin–orbit coupling or phonons, as the bare bands' conductivity masses, averaged over each edge's carriers at 300 K", "program": "The DFT code and BoltzTraP2 26.3.1"}, "notes": ["A carrier's mass is the harmonic mean over directions.", "The distance to the next band is the least at one k-point, among the states within 0.1 eV of the edge.", "Values are capped at 50 mₑ. A heavier mass is only rough, and the interpolation's noise can make it far too light.", "Coordinates of k are in the reciprocal axes of the conventional cell."], "caution": "Some of these results are doubtful; see the notes after them.", "structure": {"cell": {"a": 5.555, "b": 8.234, "c": 12.189, "alpha": 96.82, "beta": 98.5, "gamma": 100.03}, "sites": [["Ni", "1a", 0, 0, 0], ["C", "2i", 0.0356, 0.5103, 0.2852], ["C", "2i", 0.0651, 0.3445, 0.6588], ["C", "2i", 0.1759, 0.6165, 0.7838], ["C", "2i", 0.2324, 0.576, 0.2178], ["C", "2i", 0.2851, 0.953, 0.6225], ["C", "2i", 0.3112, 0.7721, 0.6284], ["C", "2i", 0.3395, 0.7355, 0.7474], ["C", "2i", 0.4631, 0.1832, 0.1639], ["C", "2i", 0.4786, 0.272, 0.4304], ["C", "2i", 0.488, 0.2385, 0.0606], ["H", "2i", 0.0875, 0.7509, 0.3896], ["H", "2i", 0.1223, 0.449, 0.3511], ["H", "2i", 0.1652, 0.2869, 0.7226], ["H", "2i", 0.1309, 0.9825, 0.662], ["H", "2i", 0.1579, 0.6488, 0.1562], ["H", "2i", 0.1387, 0.6922, 0.5826], ["H", "2i", 0.1917, 0.3865, 0.6027], ["H", "2i", 0.2519, 0.9743, 0.5351], ["H", "2i", 0.3021, 0.4752, 0.1741], ["H", "2i", 0.3, 0.1935, 0.3909], ["H", "2i", 0.3889, 0.6591, 0.2734], ["H", "2i", 0.4537, 0.0397, 0.6655], ["H", "2i", 0.4645, 0.4019, 0.4272], ["H", "2i", 0.4875, 0.7461, 0.4817], ["S", "2i", 0.201, 0.0408, 0.1677], ["S", "2i", 0.2519, 0.6076, 0.9267], ["S", "2i", 0.2775, 0.164, 0.9426]], "relaxed_in": "r²SCAN+rVV10", "starting_structure": "a measured one from the Crystallography Open Database"}, "values": {"electron_mass_mₑ": 2.9, "electron_masses_by_direction_mₑ": {"at 10° from the normal to the bc plane": 1.1, "at 2° from b": 6.8, "normal to the ab plane": "over 50"}, "electron_density_of_states_mass_mₑ": 4.1, "effective_density_of_conduction_states_at_300_K_per_cm3": 2.1e+20, "conduction_bottom_at": "zone-boundary point k = (−0.5, 0.5, 0.5)", "distance_to_the_next_conduction_band_eV": 1.17, "hole_mass_mₑ": 3.6, "hole_masses_by_direction_mₑ": {"at 3° from a": 1.3, "at 3° from the normal to the ac plane": 27, "at 9° from c": "over 50"}, "hole_density_of_states_mass_mₑ": 5.3, "effective_density_of_valence_states_at_300_K_per_cm3": 3.1e+20, "valence_top_at": "zone-boundary point k = (0.5, −0.5, 0)", "distance_to_the_next_valence_band_eV": 0.04}, "ground_state": {"method": "r²SCAN+rVV10", "program": "dft", "energy_above_hull_meV_per_atom": 93, "magnetic_order": "none"}, "notes_on_the_results": {"notes": ["The conduction band comes within 0.02 eV of its bottom at the zone-boundary point k = (0.5, −0.5, 0) too.", "Electrons, whose edge lies at the zone-boundary point k = (−0.5, 0.5, 0.5): 1.12 mₑ at 10° from the normal to the bc plane, 6.76 at 2° from b and 34000 normal to the ab plane, with a harmonic mean of 2.89. Their band comes within 0.02 eV of that edge at the zone-boundary point k = (0.5, −0.5, 0), where the gap counts as direct. Their density-of-states mass, with all bands and valleys, is 4.06 mₑ. At the edge's own wavevector, the next band lies 1.30 eV higher. Among the states within 0.1 eV of the edge, that vertical distance falls to about 1.17 eV.", "Holes, whose edge lies at the zone-boundary point k = (0.5, −0.5, 0): 1.26 mₑ at 3° from a, 27.3 at 3° from the normal to the ac plane and 100 at 9° from c, with a harmonic mean of 3.56. Their density-of-states mass, with all bands and valleys, is 5.32 mₑ. At the edge's own wavevector, the next band lies 0.11 eV lower. Among the states within 0.1 eV of the edge, that vertical distance falls to about 0.04 eV.", "The remaining notes are on the crystal's structure and ground state.", "In our tests on crystals of molecules, so narrow a gap in r²SCAN+rVV10 was typically 40 to 50% narrower than HSE06's."], "on_the_method": {"known_error": "We have no test on crystals of molecules or on bands as narrow as its holes', whose masses depend strongly on the functional, and whose real carriers often hop as small polarons."}}, "run_times": {"this_property": ["r²SCAN+rVV10 single point with band energies, 5 runs (55 atoms, 48 k-points): from 25 s (bands at 61 k-points) to 43 s (bands at 320 k-points) on 16 vCPUs (AMD EPYC), summing to 2.7 min.", "BoltzTraP2, band interpolation and Boltzmann transport (55 atoms, 3 bands, 460 irreducible k-points): 5 s on 4 vCPUs (Intel Xeon).", "Together these used 43 vCPU-minutes."]}}